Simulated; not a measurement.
{"formula": "NaBa4Sb3O12", "space_group": "Im-3m", "property": "relaxed structure and ground state", "method": {"name": "B3LYP", "program": "dft", "in_general": "The crystal is relaxed with density functional theory in a plane-wave PAW code, using B3LYP, a hybrid functional that was fitted to molecules, with a fifth of exact exchange, with spin. DFT starts from a learned potential's guess (PET-MAD or PET-OMat) where that lies near the starting structure, and from the starting structure too where the guess goes far. A few collinear magnetic orders are tried wherever a moment survives, and the relaxation keeps the starting symmetry unless such an order lowers it. All this is at 0 K, for perfectly ordered crystals, without zero-point energy, spin–orbit coupling, a Hubbard U or long-range dispersion forces. Here r²SCAN relaxes each crystal first and searches its magnetic orders. B3LYP then relaxes it again on a coarser k-mesh, and its energy is corrected to the usual mesh by the change that r²SCAN shows between the two. In HSE06, where we tested it, that leaves an error of about 2 meV per atom in an insulator, and up to 20 in a metal. Where both functionals give a crystal no moments and a gap of over 0.15 eV, and r²SCAN shows that the coarser mesh displaces its structure, that is corrected in the same way."}, "values": {"volume_Å3_per_atom": 14.74, "density_g_per_cm3": 6.36, "band_gap_eV": 3.61, "magnetic_order": "none"}, "structure": {"cell": {"a": 8.386}, "sites": [["Na", "2a", 0, 0, 0], ["Ba", "8c", 0.25, 0.25, 0.25], ["Sb", "6b", 0, 0.5, 0.5], ["O", "12d", 0.25, 0, 0.5], ["O", "12e", 0.2741, 0, 0]], "relaxed_in": "B3LYP", "starting_structure": "a measured one from the Crystallography Open Database", "before_relaxation": {"space_group": "Im-3m", "cell": {"a": 8.279}, "sites": [["Na", "2a", 0, 0, 0], ["Ba", "8c", 0.25, 0.25, 0.25], ["Sb", "6b", 0, 0.5, 0.5], ["O", "12d", 0.25, 0, 0.5], ["O", "12e", 0.2714, 0, 0]]}}, "measured": ["Measured at 298 K: a = 8.279 Å (Reis and Jacobson, Acta Crystallographica C, 1993; COD 2001366). The relaxed volume is 3.9% larger. In the measured cell, the relaxed fractional coordinates put every atom within 0.03 Å of its measured place."], "notes_on_the_results": {"notes": ["Relaxed NaBa₄Sb₃O₁₂: space group Im-3m, 20 atoms in the primitive cell, 14.74 Å³ per atom, 6.36 g/cm³", "Neighbours: Na has 6 O at 2.30 Å [NaO₆ octahedron]. Ba has 12 O (6 at 2.96 and 6 at 2.97 Å) [BaO₁₂ cuboctahedron]. Sb has 6 O (2 at 1.89 and 4 at 2.10 Å). O1 has 2 Sb at 2.10 Å (180° apart) and 4 Ba at 2.96 Å. O2 has 1 Sb at 1.89 Å, 1 Na at 2.30 Å and 4 Ba at 2.97 Å. The shortest Na–Ba distance is 3.63 Å and Ba–Sb 3.63 Å.", "Elemental Sb couldn't be calculated in B3LYP, so there is no formation energy.", "Magnetism: no moments.", "r²SCAN had relaxed the crystal to 14.30 Å³ per atom.", "Band gap (B3LYP): 3.61 eV. Whether it is direct is left open, since the calculated cell is nearly 4 copies of a smaller one, whose bands it folds together. On this structure r²SCAN's gap is 2.35 eV."]}, "run_times": {"this_calculation": ["r²SCAN single point, 4 runs (20 atoms): from 6 s (3×3×3 k-mesh) to 21 s (32 k-points, spin-polarised) on 4 vCPUs, summing to 52 s.", "r²SCAN relaxation (20 atoms, 32 k-points, 4 steps): 35 s on 4 vCPUs (Intel Xeon).", "B3LYP relaxation (20 atoms, 3×3×3 k-mesh, 5 steps): 2.5 min on 16 vCPUs (Intel Xeon).", "r²SCAN single point with band energies, 2 runs (20 atoms, 32 k-points): 6 s (bands at 4 k-points) and 14 s (bands at 20 k-points) on 4 vCPUs (Intel Xeon).", "B3LYP single point (20 atoms, 32 k-points): 46 s on 16 vCPUs (Intel Xeon).", "Together these used 59 vCPU-minutes."]}}